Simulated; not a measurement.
{"formula": "Sc3Ru2Ga", "space_group": "P4/mmm", "property": "electric field gradients and quadrupole couplings", "method": {"name": "r²SCAN", "program": "dft", "known_error": "In our tests on 74 crystals, 83 quadrupole couplings of various elements lay typically 10% from the measured ones, and within 25% four times in five, though small ones can be far off."}, "notes": ["The gradients are for atoms at rest. Vzz is the tensor's principal value of largest size. A coupling is the size of eQVzz/h, for the isotope's tabulated quadrupole moment Q (Stone, IAEA, INDC(NDS)-0833, 2021). A site's number counts its element's sites in the structure's order."], "caution": "Some of these results are doubtful; see the notes after them.", "values": {"sites": {"Sc1": {"Vzz_1e21_V_per_m2": 0.23, "asymmetry": 0.0, "isotope": "45Sc", "quadrupole_coupling_size_MHz": 1.2, "highest_NQR_line_MHz": 0.258}, "Sc2": {"Vzz_1e21_V_per_m2": 0.65, "asymmetry": 0.0, "isotope": "45Sc", "quadrupole_coupling_size_MHz": 3.46, "highest_NQR_line_MHz": 0.74}, "Ru": {"Vzz_1e21_V_per_m2": 1.89, "asymmetry": 0.0, "isotope": "101Ru", "quadrupole_coupling_size_MHz": 21.0, "highest_NQR_line_MHz": 6.3}, "Ga": {"Vzz_1e21_V_per_m2": -2.82, "asymmetry": 0.0, "Vzz_axis": "along c (towards a neighbouring Ru)", "isotope": "69Ga", "quadrupole_coupling_size_MHz": 11.7, "highest_NQR_line_MHz": 5.83}}}, "structure": {"cell": {"a": 3.264, "c": 9.646}, "sites": [["Sc", "1a", 0, 0, 0], ["Sc", "2g", 0, 0, 0.3176], ["Ru", "2h", 0.5, 0.5, 0.1671], ["Ga", "1d", 0.5, 0.5, 0.5]], "relaxed_in": "r²SCAN", "starting_structure": "a calculated one from the Alexandria database"}, "ground_state": {"method": "r²SCAN", "program": "dft", "energy_above_hull_meV_per_atom": 0, "magnetic_order": "none"}, "notes_on_the_results": {"notes": ["By Löwdin's projections, Ga's p orbital along the axis of Vzz holds 0.95 electrons, and the two across it 0.82 each on average. These counts move charge from anions to cations, so they compare only between sites with like neighbours, and to about 0.03 electron. In our tests an imbalance of under 0.2 electron followed the gradient poorly.", "At Sc1, Sc2 and Ru, a coarser mesh of k-points may change the gradient by up to a quarter, or by 0.04 × 10²¹ V/m² where it is small."]}, "run_times": {"this_property": ["r²SCAN single point with electric field gradients (6 atoms, 3,888 k-points): 11 s on 16 vCPUs (AMD EPYC).", "r²SCAN single point with electric field gradients (6 atoms, 1,800 k-points): 17 s on 4 vCPUs (AMD EPYC).", "r²SCAN single point (6 atoms, 864 k-points): 13 s on 4 vCPUs (AMD EPYC).", "Together these used 4.9 vCPU-minutes."]}}